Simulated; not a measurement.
{"formula": "Sc2O3", "space_group": "Ia-3", "property": "a dopant's or impurity's charge states, levels and formation energy", "of": {"defect": "Sr on Sc's site", "site": ["Sc", "8a", 0, 0, 0]}, "series": ["Guests on Sc's site in Sc2O3 (Ia-3)", "Sr on Sc's site in different crystals"], "results": {"r²SCAN": {"method": {"name": "r²SCAN supercell at one k-point, searched from several starting structures in PBEsol, corrected for its size, and set against HSE06's band edges, with the energies of the states that are stable or nearly so from a larger supercell of 160 atoms", "program": "VASP 6.6.1 for the supercells and the alignment of the band edges, and our DFT code for the host's permittivities, gap in HSE06 and competing phases, with our own scripts for the search, the relaxations and the size correction", "known_error": "As it's run here, 23 levels of single acceptors were 0.20 eV from measured ones on average, or 48% of their mean depth, and mostly too deep. It gave no value for 1 more, which may be the harder ones. The tests of the method as it's run here weren't blind: the calculation, and our rules for which values count, were refined after results on those cases had been seen, though nothing was fitted to them. With earlier builds and no larger supercell, a blind test missed our pass mark on 15 acceptors, whose depths were 0.20 eV from measured ones on average (75% of the mean depth), and mostly too large. Localised holes have come out as much as 0.8 eV too deep, which for Zn in Ga₂O₃ was 108% of the measured depth. Formation energies were checked only for 8 interstitial 3d metals in Si, and were 0.43 eV (16%) from measured ones on average, and mostly too low.", "formation_energies": "They are VASP's, all shifted by under 0.01 eV, which is our DFT code's difference from it on single points at a charge of −1, each with its own elements. That is because VASP's PAW files here are lighter."}, "values": {"host_band_gap_in_HSE06_eV": 5.69, "stable_charges": [1, 0, -1], "transition_levels": [{"charges": "+1/0", "above_valence_band_eV": null, "below_conduction_band_eV": null}, {"charges": "0/-1", "rests_on": "the carrier's orbital in the distorted cell without it, which avoids self-interaction", "above_valence_band_eV": 0.98, "below_conduction_band_eV": 4.71, "kind": "hole localised at the defect"}], "formation_energy_with_fermi_level_at_valence_band_top_eV": {"+1": 2.09, "0": 2.62, "-1": 3.6}, "formation_energy_with_fermi_level_in_mid_gap_eV": 0.76, "growth_for_these_energies": {"favours_the_defect": "most", "chemical_potentials_from_elements_at_0_K_eV": {"Sr": -5.11, "Sc": -8.01}, "in_equilibrium_with": ["O₂ gas at 1000 K and 1 bar", "solid SrSc₂O₄ from the Materials Project"]}, "unpaired_electrons": {"+1": 0, "0": 1, "-1": 0}, "capture_of_a_carrier": {"charge_before": 0, "captures": "electron", "zero_phonon_line_eV": 4.71, "relaxation_energy_eV": 1.19, "mean_phonon_energy_meV": 62, "huang_rhys_factor": 19.3, "classical_barrier_to_nonradiative_capture_eV": 2.61, "emission_peak_if_radiative_eV": 3.52, "emission_width_at_300_K_eV": 0.7}, "further_charges_may_be_stable": true}, "bader_charges": {"method": "Bader's partition of r²SCAN's density in our DFT code, on VASP's structures and spins, in units of e. They are usually much smaller than formal charges.", "by_the_cell's_charge": {"+1": {"guest": 1.57, "atom_that_it_replaces": 2.1, "nearest_neighbours": [{"element": "O", "count": 6, "mean_charge": -1.28, "in_the_perfect_crystal": -1.4}]}, "−1": {"guest": 1.55, "atom_that_it_replaces": 2.1, "nearest_neighbours": [{"element": "O", "count": 6, "mean_charge": -1.39, "in_the_perfect_crystal": -1.4}]}}}, "second_code": {"method": "Our DFT code repeated the stable states in r²SCAN as single points on VASP's structures and spins, with its own PAW files and its own energies of the elements. It then searched each for a lower electronic state, with the spin free and the atoms held. The structures, the band edges, any change in a larger supercell and any hydrogen-like estimate are taken from the first calculation, so those aren't checked. For a localised carrier only the closed shell at its structure was repeated, since its energy is taken from that.", "levels_above_valence_band": {"(0/−1)": {"VASP_eV": 0.98, "dft_eV": 0.99, "difference_as_percent_of_the_gap": 0.1}}, "formation_energy_from_the_elements_in_mid_gap": {"VASP_eV": 3.66, "dft_eV": 3.66, "difference_as_percent": -0.1}, "search_by_charge": {"+1": "It found no state more than 0.05 eV lower.", "−1": "It found no state more than 0.05 eV lower."}}}, "HSE06": {"method": {"name": "HSE06 supercell at one k-point, with the atoms relaxed from where r²SCAN left them after a search in PBEsol, and also from where the other hybrid did, and corrected for its size, with r²SCAN's changes of energy in a larger supercell of 160 atoms", "program": "Our DFT code, after the semilocal runs in VASP 6.6.1, with our own scripts for the search, the relaxations and the size correction", "known_error": "As it's run here, 22 levels of single acceptors were 0.12 eV from measured ones on average, or 29% of their mean depth. It gave no value for 2 more, which may be the harder ones. The tests of the method as it's run here weren't blind: the calculation, and our rules for which values count, were refined after results on those cases had been seen, though nothing was fitted to them. It usually binds a localised hole less deeply than the study in r²SCAN does."}, "values": {"host_band_gap_eV": 5.71, "stable_charges": [1, -1], "transition_levels": [{"charges": "+1/-1", "above_valence_band_eV": 0.95, "below_conduction_band_eV": 4.76}], "further_charges_may_be_stable": true}}, "DD-RSH-CAM": {"method": {"name": "DD-RSH-CAM supercell at one k-point, with the atoms relaxed from where r²SCAN left them after a search in PBEsol, and corrected for its size, with r²SCAN's changes of energy in a larger supercell of 160 atoms", "program": "Our DFT code, after the semilocal runs in VASP 6.6.1, with our own scripts for the search, the relaxations and the size correction", "known_error": "As it's run here, 20 levels of single acceptors were 0.53 eV from measured ones on average, or 122% of their mean depth, and mostly too deep. We count that as a miss. It gave no value for 4 more, which may be the harder ones. The tests of the method as it's run here weren't blind: the calculation, and our rules for which values count, were refined after results on those cases had been seen, though nothing was fitted to them. Localised holes have come out over 1 eV too deep, which for Li in MgO is over 150% of the measured depth."}, "values": {"host_band_gap_eV": 7.28, "stable_charges": [1, -1], "transition_levels": [{"charges": "+1/-1", "above_valence_band_eV": 1.82, "below_conduction_band_eV": 5.46}], "further_charges_may_be_stable": true}}}, "formation_energy_from_the_elements_in_mid_gap": {"about": "The guest comes from its element at 0 K, and any atom that it replaces returns to its own, so no compound limits their chemical potentials. The Fermi level is in the middle of HSE06's gap, and each method has its own lowest charge there. The elements have r²SCAN's structures and magnetic orders in each method, but for weak moments and moves worth under 0.05 eV, and any change that r²SCAN found in a larger supercell is added in each. Unless it's noted otherwise, the r²SCAN and rev-vdW-DF2 values are VASP's, shifted by our DFT code's difference from it on single points in r²SCAN. The HSE06 value comes from the same code and supercells as its levels, with no dispersion forces. The rev-vdW-DF2 value comes from single points in VASP on r²SCAN's structures and spins, at each charge within 0.5 eV of the lowest in r²SCAN. HSE06's and rev-vdW-DF2's formation energies haven't been checked against measurements. HSE06's value rests on elemental Sc, and a hybrid is poorly suited to a metal with partly filled d bands.", "r²SCAN": {"program": "VASP, shifted towards our DFT code", "charge": -1, "energy_eV": 3.66}, "HSE06": {"program": "our DFT code", "charge": -1, "energy_eV": 3.92, "by_charge_with_fermi_level_at_valence_band_top_eV": {"+1": 4.87, "−1": 6.78}}, "rev-vdW-DF2": {"program": "VASP, shifted towards our DFT code", "charge": -1, "energy_eV": 3.27}, "agreement": {"on_the_sign": "they agree", "spread_eV": 0.65, "spread_as_percent_of_the_mean_size": 18}}, "explaining_quantities": {"about": "These are for the first supercell, and the charges that came out stable, except those whose energy is only an estimate. Each functional relaxes from the last one's structure, and stops once it's predicted to gain under 8 meV more (16 in r²SCAN, after its first step), so distances may be a few hundredths of an Å off its own minimum, or still the last one's. One k-point can split bonds that should be equal, by as much as 6% for a soft centre in a narrow gap, and so a splitting of that size doesn't show a real distortion. A guest's move off its site may be false too. Orbitals are Kohn–Sham ones at the supercell's one k-point, which misses the band edges, and count from that functional's own valence-band top with no correction for the cell's charge, so they aren't transition levels. The nearest atoms needn't all be bonded.", "host_band_edges_on_r²SCAN's_structure_with_the_mean_potentials_aligned": {"r²SCAN": {"valence_band_top_eV": 0.0, "conduction_band_bottom_eV": 4.45}, "HSE06": {"valence_band_top_eV": -0.68, "conduction_band_bottom_eV": 5.02}}, "host_static_permittivity_in_r²SCAN_principal_values": [15.6, 15.6, 15.6], "r²SCAN": {"moments_and_shares": "within VASP's atomic spheres", "nearest_atoms_of_the_replaced_atom_Å": {"O": [2.12, 2.12, 2.12, 2.12, 2.12, 2.12]}, "by_charge": {"+1": {"no_atom_moved_in_this_functional": true, "nearest_atoms_Å": {"O": [2.38, 2.38, 2.39, 2.51]}, "guest_off_its_site_Å": 0.01, "largest_move_of_a_host_atom_Å": 0.8, "the_cell's_moment_μB": 0, "highest_filled_orbital": {"eV": 0.03, "percent_on_the_guest": 1}, "lowest_empty_orbital": {"eV": 3.47, "percent_on_the_guest": 2}}, "0": {"nearest_atoms_Å": {"O": [2.37, 2.37, 2.37, 2.38, 2.38, 2.44]}, "guest_off_its_site_Å": 0.04, "largest_move_of_a_host_atom_Å": 0.43, "percent_of_the_trapped_carrier_on_the_guest": 2}, "-1": {"no_atom_moved_in_this_functional": true, "nearest_atoms_Å": {"O": [2.37, 2.37, 2.37, 2.37, 2.37, 2.38]}, "guest_off_its_site_Å": 0.02, "largest_move_of_a_host_atom_Å": 0.28, "the_cell's_moment_μB": 0, "highest_filled_orbital": {"eV": 0.06, "percent_on_the_guest": 1}, "lowest_empty_orbital": {"eV": 4.7, "percent_on_the_guest": 0}}}}, "HSE06": {"moments_and_shares": "Hirshfeld's and Voronoi's, in our DFT code", "nearest_atoms_of_the_replaced_atom_Å": {"O": [2.12, 2.12, 2.12, 2.12, 2.12, 2.12]}, "by_charge": {"+1": {"nearest_atoms_Å": {"O": [2.38, 2.38, 2.39, 2.52]}, "guest_off_its_site_Å": 0.01, "largest_move_of_a_host_atom_Å": 0.82, "the_cell's_moment_μB": 0, "highest_filled_orbital": {"eV": 0.02, "percent_on_the_guest": 0}, "lowest_empty_orbital": {"eV": 5.23, "percent_on_the_guest": 2}}, "-1": {"nearest_atoms_Å": {"O": [2.38, 2.38, 2.38, 2.38, 2.38, 2.38]}, "guest_off_its_site_Å": 0.01, "largest_move_of_a_host_atom_Å": 0.29, "the_cell's_moment_μB": 0, "highest_filled_orbital": {"eV": 0.03, "percent_on_the_guest": 0}, "lowest_empty_orbital": {"eV": 5.96, "percent_on_the_guest": 0}}}}, "DD-RSH-CAM": {"moments_and_shares": "Hirshfeld's and Voronoi's, in our DFT code", "nearest_atoms_of_the_replaced_atom_Å": {"O": [2.12, 2.12, 2.12, 2.12, 2.12, 2.12]}, "by_charge": {"+1": {"nearest_atoms_Å": {"O": [2.37, 2.37, 2.38, 2.39, 2.52]}, "guest_off_its_site_Å": 0.0, "largest_move_of_a_host_atom_Å": 0.84, "the_cell's_moment_μB": 0, "highest_filled_orbital": {"eV": 0.03, "percent_on_the_guest": 0}, "lowest_empty_orbital": {"eV": 6.87, "percent_on_the_guest": 3}}, "-1": {"nearest_atoms_Å": {"O": [2.38, 2.38, 2.38, 2.38, 2.38, 2.38]}, "guest_off_its_site_Å": 0.01, "largest_move_of_a_host_atom_Å": 0.28, "the_cell's_moment_μB": 0, "highest_filled_orbital": {"eV": 0.06, "percent_on_the_guest": 1}, "lowest_empty_orbital": {"eV": 7.52, "percent_on_the_guest": 0}}}}}, "structure": {"host": {"relaxed_in": "r²SCAN", "relaxed_by": "our DFT code", "cell": {"a": 9.834}, "sites": [["Sc", "8a", 0, 0, 0], ["Sc", "24d", 0.2859, 0, 0.25], ["O", "48e", 0.0955, 0.1415, 0.6312]], "starting_structure": "a measured one from the Crystallography Open Database"}, "defect_in_r²SCAN": {"supercell_vectors_Å": [[0.0, 0.0, -9.834], [0.0, 9.834, 0.0], [9.834, 0.0, 0.0]], "the_16_nearest_atoms_from_the_guest_by_charge_Å": {"+1": [["O", -1.15, 1.54, 1.36], ["O", 1.54, 1.36, -1.15], ["O", 1.38, -1.17, 1.54], ["O", -1.56, -1.36, 1.17], ["O", -1.39, 1.17, -1.54], ["O", 0.68, -2.14, -1.12], ["O", -0.5, -3.08, -1.06], ["Sc", -2.51, 2.16, -0.03], ["Sc", -2.19, 0.03, 2.49], ["Sc", 0.02, 2.51, -2.17], ["Sc", -0.04, -2.51, 2.19], ["Sc", 2.22, 0.11, -2.58], ["Sc", 2.55, -2.28, 0.17], ["Sc", -0.05, 2.44, 2.81], ["Sc", 2.8, -0.05, 2.48], ["Sc", 2.48, 2.81, -0.04]], "0": [["O", 1.52, 1.41, -1.14], ["O", -1.58, -1.35, 1.14], ["O", -1.16, 1.55, 1.38], ["O", 1.36, -1.14, 1.58], ["O", -1.41, 1.16, -1.53], ["O", 1.28, -1.59, -1.35], ["Sc", -0.07, -2.48, 2.19], ["Sc", -0.01, 2.53, -2.15], ["Sc", -2.19, 0.05, 2.51], ["Sc", 2.13, 0.09, -2.56], ["Sc", -2.51, 2.18, -0.02], ["Sc", 2.53, -2.22, 0.17], ["O", -0.92, -3.38, -1.25], ["Sc", 2.78, -0.01, 2.5], ["Sc", -2.5, -2.78, 0.06], ["Sc", 2.44, 2.84, -0.02]], "-1": [["O", -1.16, 1.54, 1.37], ["O", 1.37, -1.16, 1.54], ["O", 1.55, 1.37, -1.16], ["O", -1.39, 1.13, -1.56], ["O", -1.56, -1.39, 1.13], ["O", 1.12, -1.56, -1.39], ["Sc", -2.18, 0.01, 2.48], ["Sc", 2.48, -2.18, 0.01], ["Sc", 0.02, 2.48, -2.18], ["Sc", -2.51, 2.15, -0.04], ["Sc", 2.15, -0.04, -2.51], ["Sc", -0.04, -2.51, 2.15], ["Sc", 2.81, -0.06, 2.45], ["Sc", 2.46, 2.81, -0.05], ["Sc", -0.05, 2.46, 2.81], ["Sc", -2.83, 0.03, -2.48]]}}}, "notes": {"on all the methods": ["Charges from +1 to −1 were calculated, in a supercell of 80 atoms whose images lie 9.8 Å apart. There, at one mean-value k-point, away from Γ, VASP relaxed 77 defect structures with PBEsol, and then, with r²SCAN, the best at each charge that the defect held. A relaxation stops, often at its first step in the second functional, once it is predicted to gain under 4 meV more in the first or 8 meV in the second (16 after its first step), and that gain is counted. One that runs out of steps may have up to 50 meV left. The size correction (after Kumagai and Oba) uses a static permittivity of 15.6. Of the structures in PBEsol, 16 began from random distortions on the reported site, at charges of +1 and −1. Where PBEsol left other forms near the best there, the lowest few were relaxed in r²SCAN too. Next, one in PBEsol began from the best structure of a nearby charge. Last, at +1, eleven in PBEsol began with two of the host's O atoms joined, which led to a lower state at a charge of +1. That stage, with its finds carried to nearby charges, lowered the first supercell's own state by 1.08 eV at +1. Each of two sites of Sc had its own search through the charges. The numbers here are for the site Sc1, on which the defect costs least in r²SCAN, to within 0.05 eV, at a charge of 0.", "The levels on the other site are only for information, and are from r²SCAN's energies in the first supercell, counted from HSE06's valence-band top. On Sc2 it costs 0.23 eV more in mid-gap, and has (+3/0) unsettled at 0.23 eV; (0/−1) at 1.01 eV. So a lower state on another site may have been missed.", "The search didn't go past a charge of +1, at which two O are bonded to each other. Such a state can often take a further hole, so a higher charge may be stable.", "This Sr has no valence electron left to give once the defect's charge is −1, so at +1 the further holes are on the host's atoms.", "Only the nearest neighbours are listed, so longer bonds may be left out.", "An element's sites are numbered in the order in which the structure lists them.", "Every value leaves out spin–orbit coupling, which in r²SCAN hardly changes the host's gap.", "The host was relaxed with its symmetry kept. On a coarser k-mesh that both codes took, VASP's gap with the supercell's PAW files differs from our DFT code's in HSE06 by −0.010 eV (−0.2%), and in DD-RSH-CAM by +0.015 eV (+0.2%).", "DD-RSH-CAM's share of exact exchange comes from the electronic permittivity in r²SCAN, and wasn't made self-consistent. Fitted to the screening in the random-phase approximation on r²SCAN's bands, its inverse range is 1.45 Å⁻¹.", "The search can still miss a lower structure. In 91 settled defects of a random sample, twelve further random starting structures at each charge that they held lowered the least energy at some Fermi level by over 0.1 eV in 11, in r²SCAN's first supercell. The median of those falls was 0.4 eV (17% of the gap), and the largest 1.9 eV. Counting unstable charges too, 27 of 424 states fell by over 0.1 eV. This record's values include no such further random structures.", "To scale any error here, 0.1 eV is 1.8% of this crystal's gap in HSE06. The tests and other runs of ours that the methods' notes cite mostly used earlier builds of the programs."], "on r²SCAN": ["Aligned by the mean electrostatic potential, HSE06's valence-band top lies 0.68 eV below r²SCAN's, and its conduction-band bottom 0.57 eV above r²SCAN's, whose gap is 4.45 eV with the supercell's settings. Unless it is said below, a deep level stays put while those edges move, so its depth changes by that edge's shift.", "With r²SCAN, VASP also relaxed the states that are stable or nearly so in a larger supercell, of 160 atoms whose images lie 13.9 Å apart, and corrected them likewise. That changed their energies by +0.14 eV at +1, +0.05 eV at 0 with the hole trapped and −0.01 eV at −1. The results include those changes, while the structures and the relaxation that follows a capture are the first cell's. Any other charge takes the change of the nearest one that was repeated without a trapped carrier. Counting from the valence-band top, the first cell alone gave (+1/0) unsettled at 0.63 eV; (0/−1) at 1.04 eV.", "The level (+1/0) isn't settled, since if the localised hole comes out too deep, it comes out too near the valence band. The crossing (+1/−1) doesn't depend on that, and lies 0.76 eV above the valence-band top. At the level (0/−1) the hole is localised on a pair of O that were 2.62 Å apart. Its energy is taken from the orbital that it empties, in the distorted cell with that orbital filled, since r²SCAN would spread it out, and moves with the valence-band top from r²SCAN to HSE06.", "At a charge of −1, it has 6 O at 2.37 Å, where Sc had 6 O at 2.12 Å. At a charge of 0 the defect has the localised hole. It is shared by two O, which close from 2.62 to 2.35 Å and hold 44% and 34% of its orbital.", "At a charge of 0 the defect can capture an electron from the conduction-band bottom, which frees 4.71 eV. The atoms then move, by 2.0 amu^½ Å in mass-weighted distance, and give 1.19 eV to phonons, so the emission peaks at 3.52 eV. Of that relaxation, 0.31 eV is the correction for the cell's size, mostly for the ions' polarisation beyond it. The motion and its forces are only those within the cell. By the forces that set off that motion, the phonons' mean energy is 62 meV, and so the Huang–Rhys factor is 19. That makes the band 0.64 eV wide at half its height in the cold, and 0.70 eV at 300 K. The two states' parabolas cross 2.6 eV up, which is the classical barrier to capture without light. Any error in HSE06's gap passes into these energies. Stiff modes rule the phonons' mean energy, so the Huang–Rhys factor is a lower bound. In our tests of an earlier version of this method in GaN, emission peaks were 0.15 to 0.9 eV too low, or 4 to 26% of its gap.", "By this method a hole also traps itself in the perfect crystal, by 0.43 eV, so no more than the rest of its depth binds it to the defect.", "These numbers aren't settled, and are only for information. Counted from the valence-band top, the runs put the level (+1/0) at 0.53 eV.", "O₂ is taken as no richer than at 1000 K and 1 bar, and all else is at 0 K. With the Fermi level less than 2.09 eV below the conduction-band bottom its energy is below zero, so it would form until it had pushed the Fermi level back.", "The charge 0 is stable by only 0.22 eV, which is within this method's error, so it may not be stable at all. HSE06 often makes so wide a gap too narrow, by a few tenths of an eV or, in the widest, by over 2 eV, so levels may lie further from one edge or both than is given, and one just inside the true gap may be missed. The edges' error also passes into the formation energies of charged states, and of those with a shallow or localised carrier.", "The chemical potentials rest on energies at 0 K in r²SCAN, by our DFT code, of the elements, the host and any competing phases, each relaxed within its symmetry and searched for lower magnetic states in small cells. Those phases were picked from lists of known and predicted crystals by earlier calculations and learned potentials' estimates, so one may have been missed. Unmeasured cells that seem to be only the host with a little of the guest weren't counted.", "The potentials depend on a compound of which our lists have no measured structure. If it isn't really so stable, the defect would usually cost less.", "Between the charges +1 and −1 this Sr's Bader charge changes by only 0.02 e, so the carriers that make that difference probably lie mostly on the host's atoms."], "on HSE06": ["Our DFT code then relaxed the perfect cell and five of the defect's structures in HSE06, on the same lattice. The perfect cell's atoms moved by up to 0.01 Å, which gained 0.01 eV, and the defect's structures were given the same moves beforehand. The valence-band top and the gap of 5.71 eV are HSE06's by our DFT code for the crystal's own cell, whose atoms were relaxed likewise, but on a k-mesh and with its symmetry kept. That widened the gap by 0.02 eV.", "At each structure's end our DFT code searched for a lower electronic state, with the net spin free. The atoms were held in that search, so it can miss a state that is lower only once they have moved. For the states that count it found none more than 0.03 eV lower.", "At a charge of 0 the defect was also relaxed from the structure and spin that it has in DD-RSH-CAM, which gave no clearly lower state that it holds tightly.", "With r²SCAN, VASP also relaxed the states that are stable or nearly so in a larger supercell, of 160 atoms whose images lie 13.9 Å apart, and corrected them likewise. That changed their energies by +0.14 eV at +1, +0.05 eV at 0 and −0.01 eV at −1. HSE06 wasn't run in that cell, and its energies at those charges are given the same changes. Any other charge takes the change of the nearest one that was repeated without a trapped carrier. Where its own hole is spread and not trapped, that state takes the change of the one without it.", "As the Fermi level rises through the gap, the defect's charge goes from +1 to −1. (+1/−1) lies 0.95 eV above the valence-band top and 4.76 eV below the conduction-band bottom. It takes more than one electron at once (negative U), and there the charge 0 lies 0.24 eV higher.", "Counting from the valence-band top, the study from r²SCAN's energies, in HSE06's gap of 5.69 eV on r²SCAN's structure, has (+1/0) unsettled at 0.53 eV; (0/−1) at 0.98 eV. That study's energy at a charge of 0 isn't plain r²SCAN's, whose self-interaction tends to spread a carrier. The trapped hole's energy is taken from its orbital, as calculated in the same structure without that carrier.", "At a charge of −1, it has 6 O at 2.38 Å, where Sc had 6 O at 2.12 Å.", "The defect's own relaxation in HSE06 gained 0.04 eV at +1, 0.01 eV at 0 and 0.00 eV at −1. With self-interaction taken out, the study in r²SCAN traps a hole 0.98 eV from the valence-band top, at a charge of 0. Methods can differ by half an eV or more on such a carrier, even on one structure.", "The following capture's numbers are only for information, and aren't settled, since one of its two states isn't counted as stable. At a charge of 0 the defect can capture an electron from the conduction-band bottom, which frees 5.00 eV. The atoms then move, by 2.2 amu^½ Å in mass-weighted distance, and give 1.45 eV to phonons, so the emission peaks at 3.55 eV. Of that relaxation, 0.31 eV is the correction for the cell's size, mostly for the ions' polarisation beyond it. The motion and its forces are only those within the cell. By the forces that set off that motion, the phonons' mean energy is 62 meV, and so the Huang–Rhys factor is 23. That makes the band 0.71 eV wide at half its height in the cold, and 0.77 eV at 300 K. The two states' parabolas cross 2.2 eV up, which is the classical barrier to capture without light. Any error in HSE06's gap passes into these energies. This capture is at the level (0/−1), 0.72 eV above the valence-band top and 5.00 eV below the conduction-band bottom. That isn't among the levels above, since the state at a charge of 0 misses being stable by 0.24 eV where it comes nearest. In that state, with one unpaired electron and 87% of the atoms' spin on two O, it has 6 O at 2.37 to 2.46 Å, where Sc had 6 O at 2.12 Å.", "HSE06 often makes so wide a gap too narrow, by a few tenths of an eV or, in the widest, by over 2 eV, so levels may lie further from one edge or both than is given, and one just inside the true gap may be missed."], "on DD-RSH-CAM": ["Our DFT code then relaxed the perfect cell and four of the defect's structures in DD-RSH-CAM, on the same lattice. The perfect cell's atoms moved by up to 0.01 Å, which gained 0.05 eV, and the defect's structures were given the same moves beforehand. The valence-band top and the gap of 7.28 eV are DD-RSH-CAM's by our DFT code for the crystal's own cell, whose atoms were relaxed likewise, but on a k-mesh and with its symmetry kept. That widened the gap by 0.05 eV. DD-RSH-CAM's share of exact exchange falls from 100% at short range to 24% at long range, which is the inverse of the crystal's electronic permittivity, and is half way between at 0.3 Å.", "At each structure's end our DFT code searched for a lower electronic state, with the net spin free. The atoms were held in that search, so it can miss a state that is lower only once they have moved. For the states that count it found none more than 0.03 eV lower.", "With r²SCAN, VASP also relaxed the states that are stable or nearly so in a larger supercell, of 160 atoms whose images lie 13.9 Å apart, and corrected them likewise. That changed their energies by +0.14 eV at +1, +0.05 eV at 0 and −0.01 eV at −1. DD-RSH-CAM wasn't run in that cell, and its energies at those charges are given the same changes. Any other charge takes the change of the nearest one that was repeated without a trapped carrier. Where its own hole is spread and not trapped, that state takes the change of the one without it.", "As the Fermi level rises through the gap, the defect's charge goes from +1 to −1. (+1/−1) lies 1.82 eV above the valence-band top and 5.46 eV below the conduction-band bottom. It takes more than one electron at once (negative U), and there the charge 0 lies 0.15 eV higher.", "Counting from the valence-band top, the study from r²SCAN's energies, in HSE06's gap of 5.7 eV, has (+1/0) unsettled at 0.53 eV; (0/−1) at 0.98 eV. That puts (0/−1) 4.71 eV below HSE06's conduction-band bottom. That study's energy at a charge of 0 isn't plain r²SCAN's, whose self-interaction tends to spread a carrier. The trapped hole's energy is taken from its orbital, as calculated in the same structure without that carrier.", "At a charge of −1, it has 6 O at 2.38 Å, where Sc had 6 O at 2.12 Å.", "The defect's own relaxation in DD-RSH-CAM gained 0.09 eV at +1, 0.85 eV at 0 and 0.01 eV at −1. With self-interaction taken out, the study in r²SCAN traps a hole 0.98 eV from the valence-band top, at a charge of 0. Methods can differ by half an eV or more on such a carrier, even on one structure.", "The following capture's numbers are only for information, and aren't settled, since one of its two states isn't counted as stable. At a charge of 0 the defect can capture an electron from the conduction-band bottom, which frees 5.60 eV. The atoms then move, by 2.3 amu^½ Å in mass-weighted distance, and give 1.54 eV to phonons, so the emission peaks at 4.07 eV. Of that relaxation, 0.33 eV is the correction for the cell's size, mostly for the ions' polarisation beyond it. The motion and its forces are only those within the cell. By the forces that set off that motion, the phonons' mean energy is 58 meV, and so the Huang–Rhys factor is 26. That makes the band 0.71 eV wide at half its height in the cold, and 0.78 eV at 300 K. The two states' parabolas cross 2.7 eV up, which is the classical barrier to capture without light. Any error in DD-RSH-CAM's gap passes into these energies. This capture is at the level (0/−1), 1.67 eV above the valence-band top and 5.60 eV below the conduction-band bottom. That isn't among the levels above, since the state at a charge of 0 misses being stable by 0.15 eV where it comes nearest. In that state, with one unpaired electron and 76% of the atoms' spin on one O, it has 6 O at 2.34 to 2.49 Å, where Sc had 6 O at 2.12 Å.", "In our tests on oxides of Zn, Cd or main-group metals, DD-RSH-CAM's gap was usually wider than the measured one, in nine of them by 0.7 eV on average. So this gap may be too wide, and levels may lie nearer one edge or both than is given."]}, "run_times": ["HSE06 single point, with a search for lower states, in our DFT code (80 atoms): 18 s on one H200.", "HSE06 relaxation, with a search for lower states, in our DFT code (80 atoms): 15 s on one H200.", "HSE06 band edges of the host in our DFT code (40 atoms): 44 s on 16 vCPUs (AMD EPYC).", "HSE06 relaxation of the host's own cell in our DFT code (40 atoms): 368 s on 8 vCPUs (Intel Xeon).", "HSE06 band edges of the host in our DFT code (40 atoms): 79 s on 8 vCPUs (AMD EPYC).", "HSE06 relaxation, with a search for lower states, in our DFT code, 5 runs (80 atoms): 362 to 2,886 s each on 8 vCPUs (AMD EPYC, Intel Xeon).", "DD-RSH-CAM single point, with a search for lower states, in our DFT code, 2 runs (80 atoms): 291 to 509 s each on 8 vCPUs (AMD EPYC).", "DD-RSH-CAM relaxation, with a search for lower states, in our DFT code, 5 runs (80 atoms): 453 to 8,236 s each on 8 vCPUs (AMD EPYC, Intel Xeon).", "DD-RSH-CAM band edges of the host in our DFT code, 2 runs (40 atoms): 67 to 193 s each on 16 vCPUs (AMD EPYC, Intel Xeon).", "DD-RSH-CAM relaxation of the host's own cell in our DFT code (40 atoms): 847 s on 8 vCPUs (Intel Xeon).", "HSE06 single point, with a search for lower states, in our DFT code (80 atoms): 203 s on 8 vCPUs (Intel Xeon).", "HSE06 single point of a reference in our DFT code, 2 runs (1 to 2 atoms): 17 to 34 s each on 8 vCPUs (AMD EPYC).", "r²SCAN single point, with a search for lower states, in our DFT code, 4 runs (80 atoms): 55 to 159 s each on 8 vCPUs (AMD EPYC, Intel Xeon).", "r²SCAN single point of a reference in our DFT code, 2 runs (1 to 2 atoms): 3 to 11 s each on 8 vCPUs (AMD EPYC)."]}